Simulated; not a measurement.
{"formula": "BiScRuO6", "space_group": "P-31c", "property": "surface energy and work function", "of": {"face": "(1 0 -1 0)", "termination": "Sc (out of ScRuO2), with 2 O at 0.16 Å, RuO2 (out of ScRuO2) at 1.47 Å and 2 O at 2.94 Å beneath it as cut"}, "method": {"name": "r²SCAN on a slab", "program": "dft"}, "notes": ["The cut isn't flat, but goes round some atoms.", "The cut breaks 8.1 Bi–O (2.27 Å) and 8.1 Sc–O (2.08 Å) bonds per nm², for the two new faces together.", "The slab is bare and stoichiometric. A learned potential (PET-OMat) chose its cut and starting positions, from which r²SCAN relaxed it.", "The values leave out spin–orbit coupling.", "The remaining notes are on the crystal's structure and ground state.", "Without a U, r²SCAN can turn an insulating oxide or halide with moments into a metal.", "The magnetic orders were compared without spin–orbit coupling, which is strong on Ru, and can change which is lowest.", "r²SCAN can give a metal moments that are too large, or that the real one lacks, and can choose the wrong order."], "caution": "Some of these results are doubtful; see the notes after them.", "values": {"surface_energy_J_per_m2": null, "work_function_eV": null}, "structure": {"cell": {"a": 5.252, "c": 9.449}, "sites": [["Bi", "2b", 0, 0, 0], ["Sc", "2c", "1/3", "2/3", 0.25], ["Ru", "2d", "2/3", "1/3", 0.25], ["O", "12i", 0.0206, 0.3683, 0.635]], "relaxed_in": "r²SCAN", "starting_structure": "a calculated one from the Alexandria database", "slab": {"atoms": 54, "thickness_A": 13.6, "surface_cell": {"a": 5.25, "b": 9.45, "gamma": 90.0}}}, "ground_state": {"method": "r²SCAN", "program": "dft", "energy_above_hull_meV_per_atom": 46, "magnetic_order": "ferromagnetic"}, "notes_on_the_results": {"notes": ["The slab, or the cell that it's set against, may not have kept the crystal's state of spins and orbitals. So its figures are unreliable, and none is given as a value."], "on_the_method": {"known_error": "None applies, since it gives no value."}}, "run_times": {"this_property": ["The learned potential PET-OMat, first guess at the structure, which DFT may not use (18 atoms): 7 s on 4 vCPUs (AMD EPYC).", "The learned potential PET-OMat, screening and relaxations of candidate slabs, 4 runs: from 2.1 min (at most 96 atoms, 1 face) to 9.9 min (at most 96 atoms, 11 faces) on 16 vCPUs (AMD EPYC), summing to 23 min.", "r²SCAN relaxation in a fixed cell, 3 runs (spin-polarised, cell with vacuum): from 2.3 min (54 atoms, 28 k-points, 6 steps) to 9.1 min (72 atoms, 28 k-points, 10 steps) on 16 vCPUs (Intel Xeon), summing to 15 min.", "r²SCAN single point, 6 runs (spin-polarised): from 3.1 min (18 atoms, 1,100 k-points) to 10 min (72 atoms, 55 k-points, cell with vacuum) on 16 vCPUs (Intel Xeon), summing to 34 min.", "Together these used 19 vCPU-hours.", "These runs were for 3 cuts of its faces together."]}}